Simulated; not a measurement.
{"material": "amorphous P₀.₇Ga₀.₃O₁.₈₉N₀.₂₁ on 4H-SiC", "family": "amorphous insulators on GaN and silicon carbide", "design": {"channel": "4H-SiC", "host": "P", "guest": "Ga", "share": 0.3, "nitrogen": 0.1}, "what": "one periodic stack of amorphous P₀.₇Ga₀.₃O₁.₈₉N₀.₂₁ and 4H-SiC(0001), with two interfaces", "formula": "Ga10C120H24N8O75P24Si120", "method": "Quenched from the melt with the learned potential PET-MAD, and partly relaxed in r²SCAN with the channel's inner planes held. The barriers use this stack's line-up, HSE06 edges for the channel, and dielectric-dependent PBE0 edges for the vibrating glass. The channel is two mirrored halves, whose backs are capped with hydrogen and face each other across a gap.", "check_against_measurements": {"summary": "Barriers for holes were compared with 18 photoemission values from three groups, mostly of simple oxides on GaN. A change of insulator within one group's values was 0.63 eV off, against 1.03 eV for predicting no change, but among the metal oxides alone it was hardly better than predicting no change. Barriers for electrons failed the same check (1.6 eV off, no better than no change), and oxynitrides, the interface's own dipole and the other properties are unchecked.", "properties": {"barrier for holes": {"bar": "missed, with an error in a change of 0.63 eV, where 0.5 was allowed and predicting no change gives 1.03", "least_change_taken_as_resolved": "0.65 eV"}}, "failed": {"barrier for electrons": "an error in a change of 1.63 eV, against a bar of 0.50 and 1.60 for predicting no change"}}, "known_limit": "Against 12 measured cases on GaN and SiC, ten of this method's conduction edges were within about 0.8 eV, as often high as low. MgO's was about 3 eV too low, and that of an oxide of Al and Ti 1.5 eV too high. So a change in the barrier for electrons between insulators was no better than predicting none.", "caveats": ["By our own rule, a cell is partly crystallised if its cations' strongest Bragg peak is over half a perfect crystal's. Glassy ones have 0.15 to 0.4 of it, and some lie between.", "The hybrid's gaps of these glasses can miss those of real films by about 2 eV either way. Silica's is 9.9 eV against a measured 8.9 (Afanas'ev and Stesmans, 2000), and MgO's barriers on GaN are 2.3 eV for holes and 0.1 for electrons, against a measured 1.2 and 2.8 (Supardan and colleagues, 2019)."], "quench_ps": 13.8, "partly_crystallised": false, "strongest_bragg_peak_of_the_cations": 0.281, "barriers_ev": {"electrons": 4.103, "holes": 0.683}, "r2scan_gap_at_one_k_point_ev": 1.352, "largest_force_left_ev_angstrom": 0.13, "structure_from_learned_potential": {"lattice_angstrom": [[9.228, 5.328, 0.0], [-9.228, 5.328, 0.0], [0.0, 0.0, 47.327]], "sites_fractional": [["Si", 0.005, 0.5008, 0.5776], ["Si", 0.1656, 0.8378, 0.5778], ["Si", 0.0023, 0.0015, 0.5776], ["Si", 0.167, 0.335, 0.5802], ["Si", 0.3306, 0.6635, 0.5792], ["Si", 0.328, 0.1626, 0.5788], ["Si", 0.5053, 0.5046, 0.5791], ["Si", 0.6722, 0.8287, 0.5789], ["Si", 0.4967, 0.9973, 0.5771], ["Si", 0.6668, 0.3297, 0.5782], ["Si", 0.8339, 0.6647, 0.5763], ["Si", 0.8316, 0.1713, 0.5791], ["C", 0.1685, 0.671, 0.5655], ["C", 0.3327, 0.0006, 0.5644], ["C", 0.1668, 0.1692, 0.5655], ["C", 0.3365, 0.5006, 0.5662], ["C", 0.5021, 0.83, 0.5676], ["C", 0.4991, 0.3325, 0.5678], ["C", 0.668, 0.6651, 0.5638], ["C", 0.8334, 0.0025, 0.5675], ["C", 0.6646, 0.1643, 0.5649], ["C", 0.8348, 0.4973, 0.5659], ["C", 0.9982, 0.833, 0.5645], ["C", 0.9994, 0.3322, 0.5652], ["Si", 0.1671, 0.6675, 0.5256], ["Si", 0.3329, 0.0002, 0.5251], ["Si", 0.1668, 0.1676, 0.5257], ["Si", 0.334, 0.5, 0.5261], ["Si", 0.5001, 0.8319, 0.5261], ["Si", 0.4993, 0.3331, 0.5262], ["Si", 0.6664, 0.6664, 0.5248], ["Si", 0.8334, 0.0008, 0.5261], ["Si", 0.6665, 0.1665, 0.5252], ["Si", 0.8337, 0.4992, 0.5255], ["Si", 0.9997, 0.8333, 0.525], ["Si", 0.9998, 0.3326, 0.5256], ["C", 0.1667, 0.5, 0.5127], ["C", 0.3333, 0.8333, 0.5127], ["C", 0.1667, 1.0, 0.5127], ["C", 0.3333, 0.3333, 0.5127], ["C", 0.5, 0.6667, 0.5127], ["C", 0.5, 0.1667, 0.5127], ["C", 0.6667, 0.5, 0.5127], ["C", 0.8333, 0.8333, 0.5127], ["C", 0.6667, 1.0, 0.5127], ["C", 0.8333, 0.3333, 0.5127], ["C", 0.0, 0.6667, 0.5127], ["C", 0.0, 0.1667, 0.5127], ["Si", 0.1667, 0.5, 0.4726], ["Si", 0.3333, 0.8333, 0.4726], ["Si", 0.1667, 1.0, 0.4726], ["Si", 0.3333, 0.3333, 0.4726], ["Si", 0.5, 0.6667, 0.4726], ["Si", 0.5, 0.1667, 0.4726], ["Si", 0.6667, 0.5, 0.4726], ["Si", 0.8333, 0.8333, 0.4726], ["Si", 0.6667, 1.0, 0.4726], ["Si", 0.8333, 0.3333, 0.4726], ["Si", 0.0, 0.6667, 0.4726], ["Si", 0.0, 0.1667, 0.4726], ["C", 0.1667, 0.6667, 0.4593], ["C", 0.3333, 0.0, 0.4593], ["C", 0.1667, 0.1667, 0.4593], ["C", 0.3333, 0.5, 0.4593], ["C", 0.5, 0.8333, 0.4593], ["C", 0.5, 0.3333, 0.4593], ["C", 0.6667, 0.6667, 0.4593], ["C", 0.8333, 0.0, 0.4593], ["C", 0.6667, 0.1667, 0.4593], ["C", 0.8333, 0.5, 0.4593], ["C", 0.0, 0.8333, 0.4593], ["C", 0.0, 0.3333, 0.4593], ["Si", 0.1667, 0.6667, 0.4194], ["Si", 0.3333, 0.0, 0.4194], ["Si", 0.1667, 0.1667, 0.4194], ["Si", 0.3333, 0.5, 0.4194], ["Si", 0.5, 0.8333, 0.4194], ["Si", 0.5, 0.3333, 0.4194], ["Si", 0.6667, 0.6667, 0.4194], ["Si", 0.8333, 0.0, 0.4194], ["Si", 0.6667, 0.1667, 0.4194], ["Si", 0.8333, 0.5, 0.4194], ["Si", 0.0, 0.8333, 0.4194], ["Si", 0.0, 0.3333, 0.4194], ["C", 1.0, 0.5, 0.4063], ["C", 0.1667, 0.8333, 0.4063], ["C", 0.0, 0.0, 0.4063], ["C", 0.1667, 0.3333, 0.4063], ["C", 0.3333, 0.6667, 0.4063], ["C", 0.3333, 0.1667, 0.4063], ["C", 0.5, 0.5, 0.4063], ["C", 0.6667, 0.8333, 0.4063], ["C", 0.5, 1.0, 0.4063], ["C", 0.6667, 0.3333, 0.4063], ["C", 0.8333, 0.6667, 0.4063], ["C", 0.8333, 0.1667, 0.4063], ["Si", 1.0, 0.5, 0.3662], ["Si", 0.1667, 0.8333, 0.3662], ["Si", 0.0, 0.0, 0.3662], ["Si", 0.1667, 0.3333, 0.3662], ["Si", 0.3333, 0.6667, 0.3662], ["Si", 0.3333, 0.1667, 0.3662], ["Si", 0.5, 0.5, 0.3662], ["Si", 0.6667, 0.8333, 0.3662], ["Si", 0.5, 1.0, 0.3662], ["Si", 0.6667, 0.3333, 0.3662], ["Si", 0.8333, 0.6667, 0.3662], ["Si", 0.8333, 0.1667, 0.3662], ["C", 0.1667, 0.6667, 0.3529], ["C", 0.3333, 0.0, 0.3529], ["C", 0.1667, 0.1667, 0.3529], ["C", 0.3333, 0.5, 0.3529], ["C", 0.5, 0.8333, 0.3529], ["C", 0.5, 0.3333, 0.3529], ["C", 0.6667, 0.6667, 0.3529], ["C", 0.8333, 0.0, 0.3529], ["C", 0.6667, 0.1667, 0.3529], ["C", 0.8333, 0.5, 0.3529], ["C", 0.0, 0.8333, 0.3529], ["C", 0.0, 0.3333, 0.3529], ["H", 0.1667, 0.6667, 0.3303], ["H", 0.3333, 0.0, 0.3303], ["H", 0.1667, 0.1667, 0.3303], ["H", 0.3333, 0.5, 0.3303], ["H", 0.5, 0.8333, 0.3303], ["H", 0.5, 0.3333, 0.3303], ["H", 0.6667, 0.6667, 0.3303], ["H", 0.8333, 0.0, 0.3303], ["H", 0.6667, 0.1667, 0.3303], ["H", 0.8333, 0.5, 0.3303], ["H", 0.0, 0.8333, 0.3303], ["H", 0.0, 0.3333, 0.3303], ["Si", 0.9964, 0.5004, 0.0016], ["Si", 0.1669, 0.837, 0.0005], ["Si", 0.0017, 0.9996, 0.0009], ["Si", 0.1711, 0.3361, 0.9991], ["Si", 0.3263, 0.6653, 0.9989], ["Si", 0.3264, 0.1621, 0.0], ["Si", 0.4993, 0.5008, 0.0016], ["Si", 0.6618, 0.8244, 0.9983], ["Si", 0.505, 0.0103, 0.9969], ["Si", 0.6691, 0.3377, 0.0015], ["Si", 0.835, 0.6671, 0.0033], ["Si", 0.8366, 0.1631, 0.9986], ["C", 0.1627, 0.6681, 0.0132], ["C", 0.3365, 0.0012, 0.0128], ["C", 0.1652, 0.1676, 0.0138], ["C", 0.3344, 0.5031, 0.0136], ["C", 0.4988, 0.8362, 0.0103], ["C", 0.4967, 0.3303, 0.012], ["C", 0.6664, 0.6653, 0.0141], ["C", 0.8301, 0.9937, 0.0121], ["C", 0.6709, 0.1699, 0.012], ["C", 0.8326, 0.5001, 0.0156], ["C", 0.0007, 0.8342, 0.0144], ["C", 0.0009, 0.3338, 0.012], ["Si", 0.166, 0.6671, 0.0533], ["Si", 0.3345, 0.0001, 0.053], ["Si", 0.1664, 0.1671, 0.0534], ["Si", 0.3333, 0.5007, 0.0533], ["Si", 0.4999, 0.8345, 0.052], ["Si", 0.4988, 0.3323, 0.0532], ["Si", 0.6665, 0.667, 0.0538], ["Si", 0.8324, 0.9985, 0.0527], ["Si", 0.6674, 0.1668, 0.0528], ["Si", 0.8334, 0.4997, 0.0546], ["Si", 0.0004, 0.8337, 0.054], ["Si", 0.0001, 0.3332, 0.0528], ["C", 0.1667, 0.5, 0.0664], ["C", 0.3333, 0.8333, 0.0664], ["C", 0.1667, 1.0, 0.0664], ["C", 0.3333, 0.3333, 0.0664], ["C", 0.5, 0.6667, 0.0664], ["C", 0.5, 0.1667, 0.0664], ["C", 0.6667, 0.5, 0.0664], ["C", 0.8333, 0.8333, 0.0664], ["C", 0.6667, 1.0, 0.0664], ["C", 0.8333, 0.3333, 0.0664], ["C", 0.0, 0.6667, 0.0664], ["C", 0.0, 0.1667, 0.0664], ["Si", 0.1667, 0.5, 0.1064], ["Si", 0.3333, 0.8333, 0.1064], ["Si", 0.1667, 1.0, 0.1064], ["Si", 0.3333, 0.3333, 0.1064], ["Si", 0.5, 0.6667, 0.1064], ["Si", 0.5, 0.1667, 0.1064], ["Si", 0.6667, 0.5, 0.1064], ["Si", 0.8333, 0.8333, 0.1064], ["Si", 0.6667, 1.0, 0.1064], ["Si", 0.8333, 0.3333, 0.1064], ["Si", 0.0, 0.6667, 0.1064], ["Si", 0.0, 0.1667, 0.1064], ["C", 0.1667, 0.6667, 0.1197], ["C", 0.3333, 0.0, 0.1197], ["C", 0.1667, 0.1667, 0.1197], ["C", 0.3333, 0.5, 0.1197], ["C", 0.5, 0.8333, 0.1197], ["C", 0.5, 0.3333, 0.1197], ["C", 0.6667, 0.6667, 0.1197], ["C", 0.8333, 0.0, 0.1197], ["C", 0.6667, 0.1667, 0.1197], ["C", 0.8333, 0.5, 0.1197], ["C", 0.0, 0.8333, 0.1197], ["C", 0.0, 0.3333, 0.1197], ["Si", 0.1667, 0.6667, 0.1596], ["Si", 0.3333, 0.0, 0.1596], ["Si", 0.1667, 0.1667, 0.1596], ["Si", 0.3333, 0.5, 0.1596], ["Si", 0.5, 0.8333, 0.1596], ["Si", 0.5, 0.3333, 0.1596], ["Si", 0.6667, 0.6667, 0.1596], ["Si", 0.8333, 0.0, 0.1596], ["Si", 0.6667, 0.1667, 0.1596], ["Si", 0.8333, 0.5, 0.1596], ["Si", 0.0, 0.8333, 0.1596], ["Si", 0.0, 0.3333, 0.1596], ["C", 1.0, 0.5, 0.1728], ["C", 0.1667, 0.8333, 0.1728], ["C", 0.0, 0.0, 0.1728], ["C", 0.1667, 0.3333, 0.1728], ["C", 0.3333, 0.6667, 0.1728], ["C", 0.3333, 0.1667, 0.1728], ["C", 0.5, 0.5, 0.1728], ["C", 0.6667, 0.8333, 0.1728], ["C", 0.5, 1.0, 0.1728], ["C", 0.6667, 0.3333, 0.1728], ["C", 0.8333, 0.6667, 0.1728], ["C", 0.8333, 0.1667, 0.1728], ["Si", 1.0, 0.5, 0.2128], ["Si", 0.1667, 0.8333, 0.2128], ["Si", 0.0, 0.0, 0.2128], ["Si", 0.1667, 0.3333, 0.2128], ["Si", 0.3333, 0.6667, 0.2128], ["Si", 0.3333, 0.1667, 0.2128], ["Si", 0.5, 0.5, 0.2128], ["Si", 0.6667, 0.8333, 0.2128], ["Si", 0.5, 1.0, 0.2128], ["Si", 0.6667, 0.3333, 0.2128], ["Si", 0.8333, 0.6667, 0.2128], ["Si", 0.8333, 0.1667, 0.2128], ["C", 0.1667, 0.6667, 0.2261], ["C", 0.3333, 0.0, 0.2261], ["C", 0.1667, 0.1667, 0.2261], ["C", 0.3333, 0.5, 0.2261], ["C", 0.5, 0.8333, 0.2261], ["C", 0.5, 0.3333, 0.2261], ["C", 0.6667, 0.6667, 0.2261], ["C", 0.8333, 0.0, 0.2261], ["C", 0.6667, 0.1667, 0.2261], ["C", 0.8333, 0.5, 0.2261], ["C", 0.0, 0.8333, 0.2261], ["C", 0.0, 0.3333, 0.2261], ["H", 0.1667, 0.6667, 0.2487], ["H", 0.3333, 0.0, 0.2487], ["H", 0.1667, 0.1667, 0.2487], ["H", 0.3333, 0.5, 0.2487], ["H", 0.5, 0.8333, 0.2487], ["H", 0.5, 0.3333, 0.2487], ["H", 0.6667, 0.6667, 0.2487], ["H", 0.8333, 0.0, 0.2487], ["H", 0.6667, 0.1667, 0.2487], ["H", 0.8333, 0.5, 0.2487], ["H", 0.0, 0.8333, 0.2487], ["H", 0.0, 0.3333, 0.2487], ["O", 0.7311, 0.2212, 0.9264], ["O", 0.2518, 0.949, 0.7015], ["O", 0.5607, 0.0408, 0.8133], ["P", 0.9792, 0.1797, 0.7073], ["Ga", 0.56, 0.2192, 0.8791], ["P", 0.1614, 0.997, 0.9513], ["O", 0.1016, 0.3251, 0.7181], ["O", 0.2404, 0.462, 0.7758], ["P", 0.106, 0.6107, 0.6756], ["O", 0.0293, 0.5029, 0.612], ["O", 0.7861, 0.6367, 0.8793], ["O", 0.2546, 0.72, 0.6907], ["Ga", 0.0751, 0.9325, 0.7083], ["Ga", 0.4153, 0.2571, 0.8068], ["N", 0.7539, 0.5321, 0.8255], ["O", 0.2947, 0.6512, 0.9658], ["O", 0.4931, 0.9504, 0.6986], ["P", 0.5684, 0.8159, 0.7558], ["O", 0.5019, 0.8327, 0.8434], ["O", 0.2964, 0.1343, 0.9656], ["O", 0.5769, 0.3922, 0.9022], ["O", 0.5467, 0.5989, 0.8336], ["O", 0.5455, 0.535, 0.6143], ["N", 0.6552, 0.793, 0.9616], ["P", 0.768, 0.6399, 0.6926], ["O", 0.6714, 0.3164, 0.6131], ["O", 0.0754, 0.4188, 0.9192], ["Ga", 0.2433, 0.3691, 0.744], ["Ga", 0.8957, 0.1071, 0.8002], ["Ga", 0.8265, 0.3556, 0.6958], ["O", 0.3001, 0.6407, 0.6137], ["O", 0.0217, 0.9984, 0.6121], ["O", 0.1443, 0.0006, 0.6571], ["O", 0.7604, 0.3011, 0.8166], ["N", 0.9586, 0.9734, 0.7851], ["O", 0.9649, 0.501, 0.9659], ["P", 0.5605, 0.6377, 0.9447], ["P", 0.1633, 0.4933, 0.6253], ["P", 0.5049, 0.9636, 0.6421], ["N", 0.7701, 0.158, 0.7768], ["O", 0.6932, 0.3772, 0.9665], ["O", 0.8176, 0.6538, 0.6113], ["P", 0.6403, 0.5682, 0.813], ["O", 0.5899, 0.9479, 0.9241], ["Ga", 0.7606, 0.9599, 0.9383], ["N", 0.5216, 0.269, 0.841], ["O", 0.8426, 0.6496, 0.9681], ["O", 0.5491, 0.2144, 0.7812], ["O", 0.5395, 0.4597, 0.7908], ["O", 0.2966, 0.1342, 0.6134], ["N", 0.6603, 0.6608, 0.7105], ["O", 0.8347, 0.3643, 0.6541], ["O", 0.5956, 0.9652, 0.7452], ["P", 0.1559, 0.9983, 0.6268], ["O", 0.2785, 0.3163, 0.8154], ["O", 0.8995, 0.0717, 0.9147], ["O", 0.7503, 0.4924, 0.6895], ["P", 0.8361, 0.8079, 0.7748], ["O", 0.4285, 0.5979, 0.9267], ["O", 0.3565, 0.9271, 0.6554], ["O", 0.0138, 0.5131, 0.6992], ["O", 0.8659, 0.1002, 0.7333], ["O", 0.7233, 0.8366, 0.7564], ["O", 0.248, 0.0737, 0.7928], ["O", 0.415, 0.583, 0.6844], ["P", 0.5818, 0.0837, 0.9303], ["O", 0.5199, 0.0566, 0.9626], ["P", 0.8326, 0.511, 0.9549], ["P", 0.3438, 0.892, 0.6897], ["O", 0.8115, 0.1849, 0.6143], ["O", 0.0233, 0.9931, 0.9662], ["O", 0.1635, 0.8615, 0.9659], ["O", 0.0372, 0.2925, 0.8091], ["P", 0.6919, 0.6649, 0.6262], ["P", 0.1302, 0.0472, 0.7714], ["O", 0.7664, 0.0139, 0.8303], ["O", 0.7565, 0.3642, 0.8671], ["O", 0.7132, 0.6698, 0.6571], ["O", 0.8318, 0.524, 0.9232], ["P", 0.6557, 0.1836, 0.7954], ["O", 0.1551, 0.1911, 0.7601], ["O", 0.0562, 0.682, 0.656], ["O", 0.1863, 0.3414, 0.9654], ["O", 0.0313, 0.0747, 0.7003], ["O", 0.8811, 0.7208, 0.7588], ["O", 0.1554, 0.5092, 0.6574], ["O", 0.842, 0.1403, 0.9649], ["O", 0.1581, 0.9945, 0.9209], ["P", 0.7408, 0.2525, 0.6338], ["O", 0.4211, 0.4504, 0.7288], ["O", 0.2505, 0.5355, 0.824], ["O", 0.5145, 0.5129, 0.9667], ["O", 0.5596, 0.865, 0.6452], ["O", 0.6777, 0.6391, 0.925], ["Ga", 0.4405, 0.6775, 0.8203], ["O", 0.1241, 0.9525, 0.7468], ["P", 0.6187, 0.9911, 0.8402], ["P", 0.7392, 0.1318, 0.7425], ["Ga", 0.9252, 0.2439, 0.9263], ["O", 0.8994, 0.2086, 0.6847], ["O", 0.4734, 0.7052, 0.7333], ["P", 0.708, 0.5411, 0.9023], ["O", 0.4767, 0.1029, 0.9114], ["O", 0.4958, 0.7735, 0.7843], ["O", 0.9219, 0.7644, 0.6946], ["O", 0.6164, 0.1291, 0.6512], ["O", 0.1595, 0.8657, 0.612], ["O", 0.4781, 0.9968, 0.611], ["O", 0.7005, 0.8035, 0.6128], ["Ga", 0.2322, 0.4965, 0.9411], ["P", 0.6969, 0.378, 0.8386], ["N", 0.1658, 0.3557, 0.6153], ["P", 0.4906, 0.5913, 0.7107], ["P", 0.2013, 0.3963, 0.8061], ["O", 0.7352, 0.7319, 0.8007], ["O", 0.621, 0.0749, 0.8656], ["N", 0.7187, 0.2393, 0.7251]]}, "structure_after_r2scan": {"lattice_angstrom": [[9.228, 5.328, 0.0], [-9.228, 5.328, 0.0], [0.0, 0.0, 47.327]], "sites_fractional": [["Si", 0.0041, 0.4995, 0.5783], ["Si", 0.1645, 0.8373, 0.5785], ["Si", 0.0016, 0.0007, 0.5779], ["Si", 0.1666, 0.3334, 0.5801], ["Si", 0.3298, 0.6623, 0.5792], ["Si", 0.3279, 0.1625, 0.5789], ["Si", 0.5038, 0.504, 0.5793], ["Si", 0.67, 0.8278, 0.5791], ["Si", 0.4945, 0.9954, 0.5783], ["Si", 0.6667, 0.3287, 0.5793], ["Si", 0.8321, 0.6647, 0.5772], ["Si", 0.8305, 0.1688, 0.5792], ["C", 0.1672, 0.6701, 0.5658], ["C", 0.3324, 0.9996, 0.5648], ["C", 0.1663, 0.1679, 0.5652], ["C", 0.3356, 0.4997, 0.5658], ["C", 0.5006, 0.8297, 0.5675], ["C", 0.4996, 0.3322, 0.5681], ["C", 0.6671, 0.6648, 0.5638], ["C", 0.8326, 0.0011, 0.5674], ["C", 0.6629, 0.1627, 0.5655], ["C", 0.8341, 0.4971, 0.5666], ["C", 0.9971, 0.8318, 0.5647], ["C", 0.9979, 0.3308, 0.5653], ["Si", 0.1668, 0.6677, 0.5259], ["Si", 0.3329, 0.9999, 0.5255], ["Si", 0.1667, 0.1675, 0.5258], ["Si", 0.334, 0.4999, 0.5261], ["Si", 0.4999, 0.8319, 0.5264], ["Si", 0.4996, 0.3329, 0.5265], ["Si", 0.6663, 0.6664, 0.5251], ["Si", 0.8334, 0.0005, 0.5263], ["Si", 0.666, 0.1661, 0.5258], ["Si", 0.8337, 0.4991, 0.526], ["Si", 0.9995, 0.8329, 0.5254], ["Si", 0.9995, 0.3323, 0.5259], ["C", 0.1667, 0.5, 0.5127], ["C", 0.3333, 0.8333, 0.5127], ["C", 0.1667, 1.0, 0.5127], ["C", 0.3333, 0.3333, 0.5127], ["C", 0.5, 0.6667, 0.5127], ["C", 0.5, 0.1667, 0.5127], ["C", 0.6667, 0.5, 0.5127], ["C", 0.8333, 0.8333, 0.5127], ["C", 0.6667, 1.0, 0.5127], ["C", 0.8333, 0.3333, 0.5127], ["C", 0.0, 0.6667, 0.5127], ["C", 0.0, 0.1667, 0.5127], ["Si", 0.1667, 0.5, 0.4726], ["Si", 0.3333, 0.8333, 0.4726], ["Si", 0.1667, 1.0, 0.4726], ["Si", 0.3333, 0.3333, 0.4726], ["Si", 0.5, 0.6667, 0.4726], ["Si", 0.5, 0.1667, 0.4726], ["Si", 0.6667, 0.5, 0.4726], ["Si", 0.8333, 0.8333, 0.4726], ["Si", 0.6667, 1.0, 0.4726], ["Si", 0.8333, 0.3333, 0.4726], ["Si", 0.0, 0.6667, 0.4726], ["Si", 0.0, 0.1667, 0.4726], ["C", 0.1667, 0.6667, 0.4593], ["C", 0.3333, 0.0, 0.4593], ["C", 0.1667, 0.1667, 0.4593], ["C", 0.3333, 0.5, 0.4593], ["C", 0.5, 0.8333, 0.4593], ["C", 0.5, 0.3333, 0.4593], ["C", 0.6667, 0.6667, 0.4593], ["C", 0.8333, 0.0, 0.4593], ["C", 0.6667, 0.1667, 0.4593], ["C", 0.8333, 0.5, 0.4593], ["C", 0.0, 0.8333, 0.4593], ["C", 0.0, 0.3333, 0.4593], ["Si", 0.1667, 0.6667, 0.4194], ["Si", 0.3333, 0.0, 0.4194], ["Si", 0.1667, 0.1667, 0.4194], ["Si", 0.3333, 0.5, 0.4194], ["Si", 0.5, 0.8333, 0.4194], ["Si", 0.5, 0.3333, 0.4194], ["Si", 0.6667, 0.6667, 0.4194], ["Si", 0.8333, 0.0, 0.4194], ["Si", 0.6667, 0.1667, 0.4194], ["Si", 0.8333, 0.5, 0.4194], ["Si", 0.0, 0.8333, 0.4194], ["Si", 0.0, 0.3333, 0.4194], ["C", 1.0, 0.5, 0.4063], ["C", 0.1667, 0.8333, 0.4063], ["C", 0.0, 0.0, 0.4063], ["C", 0.1667, 0.3333, 0.4063], ["C", 0.3333, 0.6667, 0.4063], ["C", 0.3333, 0.1667, 0.4063], ["C", 0.5, 0.5, 0.4063], ["C", 0.6667, 0.8333, 0.4063], ["C", 0.5, 1.0, 0.4063], ["C", 0.6667, 0.3333, 0.4063], ["C", 0.8333, 0.6667, 0.4063], ["C", 0.8333, 0.1667, 0.4063], ["Si", 1.0, 0.5, 0.3662], ["Si", 0.1667, 0.8333, 0.3662], ["Si", 0.0, 0.0, 0.3662], ["Si", 0.1667, 0.3333, 0.3662], ["Si", 0.3333, 0.6667, 0.3662], ["Si", 0.3333, 0.1667, 0.3662], ["Si", 0.5, 0.5, 0.3662], ["Si", 0.6667, 0.8333, 0.3662], ["Si", 0.5, 1.0, 0.3662], ["Si", 0.6667, 0.3333, 0.3662], ["Si", 0.8333, 0.6667, 0.3662], ["Si", 0.8333, 0.1667, 0.3662], ["C", 0.1667, 0.6667, 0.3529], ["C", 0.3333, 0.0, 0.3529], ["C", 0.1667, 0.1667, 0.3529], ["C", 0.3333, 0.5, 0.3529], ["C", 0.5, 0.8333, 0.3529], ["C", 0.5, 0.3333, 0.3529], ["C", 0.6667, 0.6667, 0.3529], ["C", 0.8333, 0.0, 0.3529], ["C", 0.6667, 0.1667, 0.3529], ["C", 0.8333, 0.5, 0.3529], ["C", 0.0, 0.8333, 0.3529], ["C", 0.0, 0.3333, 0.3529], ["H", 0.1667, 0.6667, 0.3303], ["H", 0.3333, 0.0, 0.3303], ["H", 0.1667, 0.1667, 0.3303], ["H", 0.3333, 0.5, 0.3303], ["H", 0.5, 0.8333, 0.3303], ["H", 0.5, 0.3333, 0.3303], ["H", 0.6667, 0.6667, 0.3303], ["H", 0.8333, 0.0, 0.3303], ["H", 0.6667, 0.1667, 0.3303], ["H", 0.8333, 0.5, 0.3303], ["H", 0.0, 0.8333, 0.3303], ["H", 0.0, 0.3333, 0.3303], ["Si", 0.9966, 0.4999, 0.0017], ["Si", 0.1668, 0.8367, 0.0007], ["Si", 0.0015, 0.9996, 0.001], ["Si", 0.1713, 0.3362, 0.9991], ["Si", 0.3264, 0.665, 0.9989], ["Si", 0.3263, 0.162, 1.0], ["Si", 0.4996, 0.5012, 0.0017], ["Si", 0.6618, 0.8252, 0.9985], ["Si", 0.5047, 0.0105, 0.9973], ["Si", 0.669, 0.3376, 0.0015], ["Si", 0.8352, 0.6672, 0.0036], ["Si", 0.8362, 0.1624, 0.9987], ["C", 0.1629, 0.668, 0.0132], ["C", 0.3362, 0.0013, 0.013], ["C", 0.1653, 0.1677, 0.0139], ["C", 0.3348, 0.503, 0.0138], ["C", 0.4986, 0.8364, 0.0106], ["C", 0.4967, 0.3305, 0.0121], ["C", 0.6666, 0.6654, 0.0143], ["C", 0.8305, 0.9938, 0.0124], ["C", 0.6711, 0.1702, 0.0123], ["C", 0.8327, 0.5, 0.0158], ["C", 0.0006, 0.8343, 0.0146], ["C", 0.0008, 0.3335, 0.0121], ["Si", 0.166, 0.6671, 0.0532], ["Si", 0.3343, 1.0, 0.0529], ["Si", 0.1664, 0.1671, 0.0532], ["Si", 0.3334, 0.5006, 0.0532], ["Si", 0.4997, 0.8344, 0.0519], ["Si", 0.4986, 0.3321, 0.053], ["Si", 0.6665, 0.667, 0.0537], ["Si", 0.8324, 0.9983, 0.0527], ["Si", 0.6675, 0.167, 0.0527], ["Si", 0.8334, 0.4996, 0.0545], ["Si", 0.0003, 0.8336, 0.0539], ["Si", 0.0001, 0.3331, 0.0526], ["C", 0.1667, 0.5, 0.0664], ["C", 0.3333, 0.8333, 0.0664], ["C", 0.1667, 1.0, 0.0664], ["C", 0.3333, 0.3333, 0.0664], ["C", 0.5, 0.6667, 0.0664], ["C", 0.5, 0.1667, 0.0664], ["C", 0.6667, 0.5, 0.0664], ["C", 0.8333, 0.8333, 0.0664], ["C", 0.6667, 1.0, 0.0664], ["C", 0.8333, 0.3333, 0.0664], ["C", 0.0, 0.6667, 0.0664], ["C", 0.0, 0.1667, 0.0664], ["Si", 0.1667, 0.5, 0.1064], ["Si", 0.3333, 0.8333, 0.1064], ["Si", 0.1667, 1.0, 0.1064], ["Si", 0.3333, 0.3333, 0.1064], ["Si", 0.5, 0.6667, 0.1064], ["Si", 0.5, 0.1667, 0.1064], ["Si", 0.6667, 0.5, 0.1064], ["Si", 0.8333, 0.8333, 0.1064], ["Si", 0.6667, 1.0, 0.1064], ["Si", 0.8333, 0.3333, 0.1064], ["Si", 0.0, 0.6667, 0.1064], ["Si", 0.0, 0.1667, 0.1064], ["C", 0.1667, 0.6667, 0.1197], ["C", 0.3333, 0.0, 0.1197], ["C", 0.1667, 0.1667, 0.1197], ["C", 0.3333, 0.5, 0.1197], ["C", 0.5, 0.8333, 0.1197], ["C", 0.5, 0.3333, 0.1197], ["C", 0.6667, 0.6667, 0.1197], ["C", 0.8333, 0.0, 0.1197], ["C", 0.6667, 0.1667, 0.1197], ["C", 0.8333, 0.5, 0.1197], ["C", 0.0, 0.8333, 0.1197], ["C", 0.0, 0.3333, 0.1197], ["Si", 0.1667, 0.6667, 0.1596], ["Si", 0.3333, 0.0, 0.1596], ["Si", 0.1667, 0.1667, 0.1596], ["Si", 0.3333, 0.5, 0.1596], ["Si", 0.5, 0.8333, 0.1596], ["Si", 0.5, 0.3333, 0.1596], ["Si", 0.6667, 0.6667, 0.1596], ["Si", 0.8333, 0.0, 0.1596], ["Si", 0.6667, 0.1667, 0.1596], ["Si", 0.8333, 0.5, 0.1596], ["Si", 0.0, 0.8333, 0.1596], ["Si", 0.0, 0.3333, 0.1596], ["C", 1.0, 0.5, 0.1728], ["C", 0.1667, 0.8333, 0.1728], ["C", 0.0, 0.0, 0.1728], ["C", 0.1667, 0.3333, 0.1728], ["C", 0.3333, 0.6667, 0.1728], ["C", 0.3333, 0.1667, 0.1728], ["C", 0.5, 0.5, 0.1728], ["C", 0.6667, 0.8333, 0.1728], ["C", 0.5, 1.0, 0.1728], ["C", 0.6667, 0.3333, 0.1728], ["C", 0.8333, 0.6667, 0.1728], ["C", 0.8333, 0.1667, 0.1728], ["Si", 1.0, 0.5, 0.2128], ["Si", 0.1667, 0.8333, 0.2128], ["Si", 0.0, 0.0, 0.2128], ["Si", 0.1667, 0.3333, 0.2128], ["Si", 0.3333, 0.6667, 0.2128], ["Si", 0.3333, 0.1667, 0.2128], ["Si", 0.5, 0.5, 0.2128], ["Si", 0.6667, 0.8333, 0.2128], ["Si", 0.5, 1.0, 0.2128], ["Si", 0.6667, 0.3333, 0.2128], ["Si", 0.8333, 0.6667, 0.2128], ["Si", 0.8333, 0.1667, 0.2128], ["C", 0.1667, 0.6667, 0.2261], ["C", 0.3333, 0.0, 0.2261], ["C", 0.1667, 0.1667, 0.2261], ["C", 0.3333, 0.5, 0.2261], ["C", 0.5, 0.8333, 0.2261], ["C", 0.5, 0.3333, 0.2261], ["C", 0.6667, 0.6667, 0.2261], ["C", 0.8333, 0.0, 0.2261], ["C", 0.6667, 0.1667, 0.2261], ["C", 0.8333, 0.5, 0.2261], ["C", 0.0, 0.8333, 0.2261], ["C", 0.0, 0.3333, 0.2261], ["H", 0.1667, 0.6667, 0.2487], ["H", 0.3333, 0.0, 0.2487], ["H", 0.1667, 0.1667, 0.2487], ["H", 0.3333, 0.5, 0.2487], ["H", 0.5, 0.8333, 0.2487], ["H", 0.5, 0.3333, 0.2487], ["H", 0.6667, 0.6667, 0.2487], ["H", 0.8333, 0.0, 0.2487], ["H", 0.6667, 0.1667, 0.2487], ["H", 0.8333, 0.5, 0.2487], ["H", 0.0, 0.8333, 0.2487], ["H", 0.0, 0.3333, 0.2487], ["O", 0.7324, 0.2234, 0.9272], ["O", 0.2178, 0.9202, 0.7035], ["O", 0.5759, 0.052, 0.817], ["P", 0.9865, 0.1689, 0.7113], ["Ga", 0.5713, 0.2298, 0.8809], ["P", 0.1602, 0.9957, 0.9514], ["O", 0.1144, 0.3163, 0.7197], ["O", 0.233, 0.4727, 0.7787], ["P", 0.1126, 0.607, 0.6758], ["O", 0.0299, 0.4983, 0.6126], ["O", 0.7947, 0.651, 0.8807], ["O", 0.261, 0.7184, 0.6904], ["Ga", 0.0549, 0.9023, 0.7213], ["Ga", 0.4362, 0.2788, 0.8105], ["N", 0.7783, 0.545, 0.8279], ["O", 0.2951, 0.6491, 0.9659], ["O", 0.4766, 0.959, 0.7041], ["P", 0.5794, 0.832, 0.7588], ["O", 0.5242, 0.8464, 0.8475], ["O", 0.2949, 0.1329, 0.9656], ["O", 0.5821, 0.4017, 0.9034], ["O", 0.5897, 0.636, 0.833], ["O", 0.54, 0.5347, 0.614], ["N", 0.6544, 0.7943, 0.962], ["P", 0.7733, 0.6267, 0.6971], ["O", 0.6749, 0.3135, 0.6143], ["O", 0.0757, 0.4186, 0.9195], ["Ga", 0.2485, 0.3811, 0.7474], ["Ga", 0.9157, 0.1287, 0.8038], ["Ga", 0.8381, 0.3477, 0.6969], ["O", 0.3003, 0.6382, 0.6137], ["O", 0.0219, 0.0008, 0.6122], ["O", 0.148, 0.0096, 0.6574], ["O", 0.776, 0.3096, 0.8212], ["N", 0.9827, 0.999, 0.7875], ["O", 0.9655, 0.5005, 0.9661], ["P", 0.5626, 0.6395, 0.9449], ["P", 0.1655, 0.4902, 0.6255], ["P", 0.4963, 0.9585, 0.6442], ["N", 0.7867, 0.174, 0.7806], ["O", 0.6944, 0.3794, 0.9667], ["O", 0.8119, 0.6569, 0.6118], ["P", 0.6714, 0.5851, 0.8136], ["O", 0.5877, 0.9498, 0.925], ["Ga", 0.7592, 0.9616, 0.9385], ["N", 0.5406, 0.289, 0.8442], ["O", 0.8449, 0.6506, 0.9686], ["O", 0.5659, 0.2284, 0.7851], ["O", 0.5657, 0.4751, 0.7927], ["O", 0.2977, 0.1367, 0.6132], ["N", 0.6699, 0.6563, 0.7144], ["O", 0.8407, 0.3514, 0.6553], ["O", 0.607, 0.9823, 0.7491], ["P", 0.1568, 0.0026, 0.6273], ["O", 0.3119, 0.3544, 0.8179], ["O", 0.8975, 0.0701, 0.9144], ["O", 0.7481, 0.4787, 0.6909], ["P", 0.8635, 0.8422, 0.7744], ["O", 0.4308, 0.5971, 0.9267], ["O", 0.3553, 0.9366, 0.6583], ["O", 0.0232, 0.508, 0.6996], ["O", 0.8796, 0.1111, 0.7387], ["O", 0.7375, 0.8592, 0.7607], ["O", 0.265, 0.0935, 0.8023], ["O", 0.4211, 0.5817, 0.6889], ["P", 0.5819, 0.0865, 0.9309], ["O", 0.5205, 0.0593, 0.9633], ["P", 0.8346, 0.5125, 0.9551], ["P", 0.3313, 0.8904, 0.6925], ["O", 0.8101, 0.1777, 0.6145], ["O", 0.0224, 0.992, 0.9663], ["O", 0.1633, 0.8611, 0.9661], ["O", 0.0584, 0.3063, 0.8162], ["P", 0.6842, 0.6656, 0.6271], ["P", 0.1634, 0.0706, 0.7777], ["O", 0.786, 0.0303, 0.8337], ["O", 0.7713, 0.3802, 0.871], ["O", 0.7006, 0.6659, 0.6576], ["O", 0.8366, 0.5285, 0.9236], ["P", 0.6709, 0.1961, 0.7993], ["O", 0.1979, 0.2165, 0.7664], ["O", 0.0582, 0.6725, 0.656], ["O", 0.1883, 0.3424, 0.9655], ["O", 0.0255, 0.0513, 0.7082], ["O", 0.918, 0.7834, 0.7521], ["O", 0.1633, 0.5057, 0.6575], ["O", 0.8411, 0.1376, 0.9651], ["O", 0.1552, 0.9916, 0.921], ["P", 0.7419, 0.2454, 0.6346], ["O", 0.4322, 0.4662, 0.7355], ["O", 0.2704, 0.559, 0.8272], ["O", 0.5158, 0.5141, 0.9669], ["O", 0.542, 0.8535, 0.6485], ["O", 0.6831, 0.6453, 0.9259], ["Ga", 0.4615, 0.6945, 0.8232], ["O", 0.1738, 0.9783, 0.7547], ["P", 0.6375, 0.0055, 0.8436], ["P", 0.7543, 0.1454, 0.7463], ["Ga", 0.924, 0.2437, 0.9245], ["O", 0.9057, 0.1927, 0.6879], ["O", 0.4951, 0.7246, 0.7354], ["P", 0.7147, 0.5491, 0.9028], ["O", 0.4782, 0.1099, 0.9127], ["O", 0.5066, 0.7853, 0.787], ["O", 0.9276, 0.7478, 0.6971], ["O", 0.617, 0.1231, 0.652], ["O", 0.1595, 0.8682, 0.6126], ["O", 0.473, 0.9886, 0.6123], ["O", 0.6906, 0.8037, 0.6131], ["Ga", 0.2348, 0.496, 0.9408], ["P", 0.7162, 0.3929, 0.8419], ["N", 0.1678, 0.3535, 0.615], ["P", 0.5007, 0.5956, 0.7148], ["P", 0.2183, 0.4179, 0.8096], ["O", 0.7842, 0.7364, 0.7985], ["O", 0.6397, 0.0912, 0.8689], ["N", 0.7363, 0.2521, 0.7282]]}, "definitions": "The barrier for holes is the channel's valence edge less the insulator's, and that for electrons is the insulator's conduction edge less the channel's. By our own rule, the glass's valence edge passes over one filled level for every 20 anions, which in oxides usually puts it 0.2 to 0.7 eV under the highest, and with nitrogen can put it further. Its conduction edge passes over up to as many empty levels that are spread over fewer than ten atoms.", "run_times": ["r²SCAN and HSE06 on the channel's crystal (8 atoms): 8 s on 16 vCPUs (Intel Xeon).", "melt, quench and vibrations of the glass with PET-MAD, 6 runs (115 atoms): 1,122 to 2,436 s each on 4 vCPUs (AMD EPYC, Intel Xeon).", "r²SCAN relaxation of the glass in the DFT code, 6 runs (115 atoms): 440 to 986 s each on 16 vCPUs (Intel Xeon).", "levels of the glass in the DFT code, once with HSE06 and twice with dielectric-dependent PBE0, 6 runs (115 atoms): 444 to 763 s each on 16 vCPUs (Intel Xeon).", "melt and quench of the insulator on the channel with PET-MAD, 10 runs (285 atoms): 775 to 1,311 s each on 16 vCPUs (AMD EPYC, Intel Xeon).", "r²SCAN relaxation of the stack in the DFT code, 10 runs (381 atoms): 299 to 1,140 s each on 16 vCPUs (Intel Xeon)."]}